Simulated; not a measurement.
{"formula": "Cs3AlGe2O7", "space_group": "C2/c", "property": "surface energy and band edges", "of": {"face": "(1 1 0)", "termination": "half a plane of Cs4O2, with Ge at 1.69 Å beneath it as cut"}, "method": {"name": "r²SCAN on a slab, with HSE06 for the band edges that are marked so", "program": "dft", "known_error": "In our tests on ten faces, ionisation energies were on average 0.4 eV off in HSE06 and 0.8 in r²SCAN, and up to 1.1 and 1.7 too low (MgO), and seven faces' affinities 0.3 and 0.4 eV off on average, and up to 0.9 and 1.2; the surface energy is untested."}, "notes": ["The band edges are the crystal's own, and leave out the face's states in the gap.", "The cut leaves half of one plane on each side, and a face that ends in a whole plane can have very different values.", "The cut breaks 30.3 Cs–O (2.92 to 3.63 Å) bonds per nm², for the two new faces together.", "The slab is bare and stoichiometric. A learned potential (PET-OMat) chose its cut and starting positions, from which r²SCAN relaxed it, with its middle held. A reconstruction may have been missed.", "The remaining notes are on the crystal's structure and ground state.", "The gap in r²SCAN is typically 20 to 30% too narrow, by our tests."], "caution": "Some of these results are doubtful; see the notes after them.", "structure": {"cell": {"a": 9.684, "b": 17.272, "c": 7.657, "beta": 126.72}, "sites": [["Cs", "4e", 0, 0.0125, 0.25], ["Cs", "8f", 0.2112, 0.1956, 0.7307], ["Al", "4e", 0, 0.4415, 0.25], ["Ge", "8f", 0.1618, 0.4009, 0.7388], ["O", "4e", 0, 0.6444, 0.25], ["O", "8f", 0.1005, 0.3788, 0.476], ["O", "8f", 0.1403, 0.1361, 0.0607], ["O", "8f", 0.158, 0.4979, 0.2661]], "relaxed_in": "r²SCAN", "starting_structure": "a measured one from the Crystallography Open Database", "slab": {"atoms": 78, "thickness_A": 21.2, "surface_cell": {"a": 7.66, "b": 9.9, "gamma": 73.0}}}, "values": {"surface_energy_J_per_m2": 0.37, "ionisation_energy_eV": 4.08, "electron_affinity_eV": -0.21, "ionisation_energy_hse06_eV": 4.88, "electron_affinity_hse06_eV": -0.42, "filled_surface_states_above_valence_top_eV": 0.16, "tensile_surface_stress_averaged_over_directions_N_per_m": 0.2, "outer_atoms_move_out_from_slab_middle_A": {"Cs": {"least": -0.31, "greatest": 0.09}, "O": -0.05}}, "ground_state": {"method": "r²SCAN", "program": "dft", "energy_above_hull_meV_per_atom": 0, "magnetic_order": "none"}, "notes_on_the_results": {"notes": ["Relaxing moves Cs atoms by up to 1.3 Å, so the values are of a face that has rearranged, and may no longer end as it was cut.", "The slab's lowest empty level lies 0.6 eV below the crystal's conduction band. It isn't counted as a state of the face, since it is bound by under 0.7 eV, if at all, and so probably spreads into the vacuum.", "Another cut of this face gives 0.4 J/m²."]}, "run_times": {"this_property": ["The learned potential PET-OMat, first guess at the structure, which DFT may not use (26 atoms): 12 s on 4 vCPUs (AMD EPYC).", "The learned potential PET-OMat, screening and relaxations of candidate slabs, 3 runs (at most 128 atoms): from 2.5 min (1 face) to 17 min (14 faces) on 16 vCPUs, summing to 23 min.", "r²SCAN relaxation in a fixed cell, 8 runs (cell with vacuum): from 28 s (52 atoms, 9 k-points, 5 steps) to 2.0 min (156 atoms, 2 k-points, 7 steps) on 16 vCPUs (AMD EPYC), summing to 7.0 min.", "r²SCAN single point, 11 runs (cell with vacuum): from 15 s (52 atoms, 4 k-points) to 99 s (156 atoms, 3 k-points) on 16 vCPUs, summing to 6.2 min.", "r²SCAN single point, 4 runs: from 10 s (26 atoms, 3×3×3 k-mesh) to 50 s (52 atoms, 4 k-points, cell with vacuum) on 4 vCPUs (AMD EPYC), summing to 88 s.", "r²SCAN single point with band energies, 4 runs (cell with vacuum): from 42 s (78 atoms, 9 k-points, bands at 20 k-points) to 4.4 min (156 atoms, 3 k-points, bands at 10 k-points) on 16 vCPUs, summing to 7.6 min.", "r²SCAN single point with band energies, 2 runs (26 atoms, bands at 1 k-point): 8 s (12 k-points) and 10 s (20 k-points) on 4 vCPUs (AMD EPYC).", "HSE06 single point with band energies (26 atoms, 12 k-points, bands at 1 k-point): 19 s on 16 vCPUs (AMD EPYC).", "HSE06 single point, 4 runs (cell with vacuum): from 41 s (52 atoms, 4 k-points) to 4.1 min (104 atoms, 2 k-points) on 16 vCPUs (AMD EPYC), summing to 7.5 min.", "Together these used 14 vCPU-hours.", "These runs were for 4 cuts of its faces together."]}}